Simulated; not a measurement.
{"formula": "PaON", "space_group": "F-43m", "property": "band gap", "method": {"name": "HSE06, without phonons or spin–orbit coupling, but for the values that name the coupling", "program": "dft", "known_error": "In our three tests on gaps that end in an empty f level, HSE06 without spin–orbit coupling lay 0 to 1.1 eV above the measured optical gap."}, "notes": ["HSE06's band edges were sought on its k-mesh, at points where the ground state's bands lie at or near their edges, and where its own levels pointed to a narrower gap. So a place that symmetry doesn't fix is usually taken from those bands, and is only rough.", "The change that spin–orbit coupling makes to the gap is from HSE06 made self-consistent with it.", "Coordinates of k are in the reciprocal axes of the conventional cell.", "The remaining notes are on the crystal's structure and ground state.", "Few compounds of Pa have been made, so a missing competing phase is likelier than usual."], "caution": "The crystal's structure or ground state is in some doubt; see the notes after the results.", "structure": {"cell": {"a": 5.4}, "sites": [["Pa", "4a", 0, 0, 0], ["O", "4c", 0.25, 0.25, 0.25], ["N", "4d", 0.75, 0.75, 0.75]], "relaxed_in": "r²SCAN", "starting_structure": "a calculated one from the Alexandria database"}, "values": {"band_gap_eV": 3.45, "gap_type": "indirect", "valence_top_at": "near k = (0.57, 0.57, 0)", "conduction_bottom_at": "L", "least_direct_gap_eV": 3.65, "least_direct_gap_at": "near k = (0.61, 0.61, 0.01)", "band_gap_with_spin_orbit_eV": 3.27, "least_direct_gap_with_spin_orbit_eV": 3.42}, "ground_state": {"method": "r²SCAN", "program": "dft", "energy_above_hull_meV_per_atom": 14, "band_gap_eV": 2.41, "band_gap_with_spin_orbit_eV": 2.21, "magnetic_order": "none"}, "notes_on_the_results": {"notes": ["The remaining notes are on the crystal's structure and ground state.", "The crystal lies 14 meV per atom above another structure of this formula, one from Alexandria in space group Pnma."]}, "run_times": {"this_property": ["HSE06 single point with band energies, 2 runs (3 atoms): 10 s (5×5×5 k-mesh, bands at 3 k-points) and 11 s (6×6×6 k-mesh, bands at 4 k-points) on 16 vCPUs (Intel Xeon).", "HSE06+SOC single point with band energies (3 atoms, 5×5×5 k-mesh, bands at 3 k-points): 35 s on 16 vCPUs (Intel Xeon).", "Together these used 15 vCPU-minutes."]}}